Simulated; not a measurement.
{"formula": "Sc3GaO", "space_group": "Pm-3m", "property": "relaxed structure and formation energy", "method": {"name": "r²SCAN", "program": "dft", "known_error": "On compounds other than oxides and halides in our tests, it missed measured formation enthalpies by 0.06 eV per atom and volumes by 1.6% on average. Its competing phases and elements may have used one too. Put on one zero, their energies agreed within 0.13 meV per atom in nine of ten, but about one magnetic run in fifty ended in another state."}, "notes": ["A learned potential took the relaxation's first steps, and DFT finished it. No distortion of lower symmetry was looked for, except any that an order of spins or orbitals brings, so the crystal may be unstable against one.", "The hull is built from a list of measured and predicted phases of these elements, in the same method. Most of those were relaxed by a learned potential and then loosely by DFT, which in a few left the potential's cell as it was.", "In our tests the cohesive energies of 22 transition metals missed by 0.4 eV per atom on average, and a compound carries its elements' errors in proportion.", "The states at the Fermi level are averaged over about 0.1 eV.", "The formation energy is relative to hcp Sc (ferromagnetic in r²SCAN, unlike the real metal; the moments lower it by about 40 meV per atom), α-Ga and O₂ molecules.", "Our list of phases has no other structure of this formula, so none was compared."], "values": {"formation_energy_eV_per_atom": -1.639, "energy_above_hull_meV_per_atom": 0, "cohesive_energy_eV_per_atom": 5.19, "band_gap_eV": 0.0, "states_at_fermi_level_per_eV_per_atom": 0.58, "unenhanced_sommerfeld_coefficient_mJ_per_K2_per_mol_of_atoms": 1.38, "density_g_per_cm3": 4.49, "volume_Å3_per_atom": 16.31, "magnetic_order": "none", "dimensions_of_bonding": 3, "is_polar": false, "nearest_neighbours_Å": {"Sc–O": 2.17, "Sc–Ga": 3.07}, "neighbours": {"Sc": "2 O at 2.17 Å (180° apart), 8 Sc at 3.07 Å and 4 Ga at 3.07 Å", "Ga": "12 Sc at 3.07 Å [cuboctahedron]", "O": "6 Sc at 2.17 Å [OSc₆ octahedron]"}, "lowest_mixture_of_other_formulas": [{"formula": "Sc2Ga", "space_group": "P6_3/mmc", "share_of_atoms": 0.6, "formation_energy_eV_per_atom": -0.543, "structure_is_by_analogy": true}, {"formula": "Sc2O3", "space_group": "Ia-3", "share_of_atoms": 0.333, "formation_energy_eV_per_atom": -3.857, "structure_is_from": "the Materials Project"}, {"formula": "Sc", "share_of_atoms": 0.067}], "energy_above_that_mixture_meV_per_atom": -27}, "structure": {"cell": {"a": 4.337}, "sites": [["Sc", "3c", 0, 0.5, 0.5], ["Ga", "1a", 0, 0, 0], ["O", "1b", 0.5, 0.5, 0.5]], "relaxed_in": "r²SCAN", "before_relaxation": {"source": "a calculated one, made by putting other elements into a structure from the Materials Project or the Crystallography Open Database and relaxing it with the learned potential PET-OMat", "space_group": "Pm-3m", "cell": {"a": 4.363}, "sites": [["Sc", "3c", 0, 0.5, 0.5], ["Ga", "1a", 0, 0, 0], ["O", "1b", 0.5, 0.5, 0.5]]}}, "notes_on_the_results": {"notes": ["The relaxed crystal is itself among the listed phases, one from OQMD.", "No lower state came from starting with parallel or opposed spins."]}, "run_times": {"relaxation_and_ground_state": ["r²SCAN single point, 11 runs: from 4 s (5 atoms, 108 k-points, spin-polarised) to 10 s (10 atoms, 216 k-points, spin-polarised, light settings) on 4 vCPUs, summing to 64 s.", "r²SCAN relaxation (5 atoms, 500 k-points, 4 steps): 6 s on 4 vCPUs (Intel Xeon).", "r²SCAN single point with band energies (5 atoms, 9×9×9 k-mesh, bands at 118 k-points): 5 s on 4 vCPUs (AMD EPYC).", "Together these used 5.0 vCPU-minutes."]}}